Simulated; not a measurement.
{"formula": "YRu3B2", "space_group": "P6/mmm", "property": "electric field gradients and quadrupole couplings", "method": {"name": "r²SCAN", "program": "dft", "known_error": "In our tests on 74 crystals, 83 quadrupole couplings of various elements lay typically 10% from the measured ones, and within 25% four times in five, though small ones can be far off."}, "notes": ["The gradients are for atoms at rest. Vzz is the tensor's principal value of largest size. A coupling is the size of eQVzz/h, for the isotope's tabulated quadrupole moment Q (Stone, IAEA, INDC(NDS)-0833, 2021)."], "caution": "Some of these results are doubtful; see the notes after them.", "values": {"sites": {"Y": {"Vzz_1e21_V_per_m2": 11.0, "asymmetry": 0.0}, "Ru": {"Vzz_1e21_V_per_m2": -6.52, "asymmetry": 0.82, "isotope": "101Ru", "quadrupole_coupling_size_MHz": 72.5, "highest_NQR_line_MHz": 19.7}, "B": {"Vzz_1e21_V_per_m2": -0.17, "asymmetry": 0.0, "Vzz_axis": "along c", "isotope": "11B", "quadrupole_coupling_size_MHz": 0.166, "highest_NQR_line_MHz": 0.083}}}, "structure": {"cell": {"a": 5.48, "c": 3.015}, "sites": [["Y", "1a", 0, 0, 0], ["Ru", "3g", 0.5, 0, 0.5], ["B", "2c", "1/3", "2/3", 0]], "relaxed_in": "r²SCAN", "starting_structure": "a measured one from the Crystallography Open Database"}, "ground_state": {"method": "r²SCAN", "program": "dft", "energy_above_hull_meV_per_atom": 9, "magnetic_order": "none"}, "notes_on_the_results": {"notes": ["By Löwdin's projections, B's p orbital along the axis of Vzz holds 0.84 electrons, and the two across it 0.85 each on average. These counts move charge from anions to cations, so they compare only between sites with like neighbours, and to about 0.03 electron. So small an imbalance says little about the gradient.", "At Y and Ru, a coarser mesh of k-points may change the gradient by up to a quarter, or by 0.04 × 10²¹ V/m² where it is small.", "Where the asymmetry is near 1, Vzz's sign and axis say little."]}, "run_times": {"this_property": ["r²SCAN single point with electric field gradients, 2 runs (6 atoms): 11 s (3,024 k-points) and 17 s (6,075 k-points) on 4 vCPUs (AMD EPYC).", "r²SCAN single point (6 atoms, 1,296 k-points): 9 s on 4 vCPUs (AMD EPYC).", "Together these used 2.5 vCPU-minutes."]}}